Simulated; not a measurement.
{"formula": "Ni6InAs", "space_group": "P4/mmm", "property": "relaxed structure and formation energy", "method": {"name": "r²SCAN", "program": "dft", "known_error": "On alloys and other crystals with few anions or none in our tests, it missed measured formation enthalpies by 0.05 eV per atom and volumes by 1.5% on average. Its competing phases and elements may have used any of our builds. Put on one zero, their energies agreed within 0.13 meV per atom in nine of ten, but about one magnetic run in fifty ended in another state."}, "notes": ["A learned potential took the relaxation's first steps, and DFT finished it. No distortion of lower symmetry was looked for, except any that an order of spins or orbitals brings, so the crystal may be unstable against one.", "The hull is built from a list of measured and predicted phases of these elements, in the same method. Most of those were relaxed by a learned potential and then loosely by DFT, which in a few left the potential's cell as it was.", "In our tests the cohesive energies of 22 transition metals missed by 0.4 eV per atom on average, and a compound carries its elements' errors in proportion.", "The states at the Fermi level are averaged over about 0.1 eV.", "A label such as Ni1 counts that element's sites, in the structure's order.", "Our list of phases has no other structure of this formula, so none was compared."], "caution": "Some of these results are doubtful; see the notes after them.", "structure": {"cell": {"a": 3.625, "c": 7.216}, "sites": [["Ni", "1a", 0, 0, 0], ["Ni", "1b", 0, 0, 0.5], ["Ni", "4i", 0, 0.5, 0.2662], ["In", "1c", 0.5, 0.5, 0], ["As", "1d", 0.5, 0.5, 0.5]], "relaxed_in": "r²SCAN", "before_relaxation": {"source": "a calculated one from the Alexandria database", "space_group": "P4/mmm", "cell": {"a": 3.668, "c": 7.31}, "sites": [["Ni", "1a", 0, 0, 0], ["Ni", "1b", 0, 0, 0.5], ["Ni", "4i", 0, 0.5, 0.2662], ["In", "1c", 0.5, 0.5, 0], ["As", "1d", 0.5, 0.5, 0.5]]}}, "values": {"formation_energy_eV_per_atom": -0.104, "energy_above_hull_meV_per_atom": 46, "cohesive_energy_eV_per_atom": 4.25, "band_gap_eV": 0.0, "states_at_fermi_level_per_eV_per_atom": 0.58, "unenhanced_sommerfeld_coefficient_mJ_per_K2_per_mol_of_atoms": 1.36, "density_g_per_cm3": 9.49, "volume_Å3_per_atom": 11.85, "magnetic_order": "ferromagnetic", "kind_of_order_is_decided_in_this_method": false, "net_moment_μB_per_formula_unit": 0.31, "dimensions_of_bonding": 3, "is_polar": false, "nearest_neighbours_Å": {"Ni–As": 2.48, "Ni–Ni": 2.48, "Ni–In": 2.56}, "neighbours": {"Ni1": "4 In at 2.56 Å and 8 Ni at 2.64 Å [cuboctahedron]", "Ni2": "8 Ni at 2.48 Å and 4 As at 2.56 Å", "Ni3": "8 Ni (2 at 2.48, 4 at 2.56 and 2 at 2.64 Å), 2 As at 2.48 Å and 2 In at 2.64 Å", "In": "12 Ni (4 at 2.56 and 8 at 2.64 Å) [cuboctahedron]", "As": "12 Ni (8 at 2.48 and 4 at 2.56 Å) [AsNi₁₂ cuboctahedron]"}, "shortest_distances_of_other_pairs_Å": {"In–In": 3.62}, "lowest_mixture_of_other_formulas": [{"formula": "Ni12As5", "space_group": "I4/m", "share_of_atoms": 0.425, "formation_energy_eV_per_atom": -0.224, "structure_is_by_analogy": true}, {"formula": "Ni", "share_of_atoms": 0.325}, {"formula": "NiIn", "space_group": "P6/mmm", "share_of_atoms": 0.25, "formation_energy_eV_per_atom": -0.222, "structure_is_from": "the Materials Project"}], "energy_above_that_mixture_meV_per_atom": 46}, "notes_on_the_results": {"notes": ["Through its 4 As, Ni2 shares edges with 12 Ni, and corners with 20 Ni (Ni–As–Ni 121 to 180°). Through its 2 As, Ni3 shares edges with 3 Ni, and corners with 16 Ni (Ni–As–Ni 62 to 180°). That count leaves out In.", "The formation energy is relative to ferromagnetic fcc Ni, tetragonal In and black As (not its usual form).", "The relaxed crystal is itself among the listed phases, one from Alexandria.", "The magnetic order is undecided, since the lowest states are too close to rank with confidence. DFT often gives a metal weak moments that the real one lacks, so this one's may not be real."]}, "run_times": {"relaxation_and_ground_state": ["The learned potential PET-OMat, first guess at the structure, which DFT may not use (8 atoms): 11 s on 4 vCPUs (AMD EPYC).", "r²SCAN single point, 13 runs (8 atoms): from 7 s (384 k-points, light settings) to 33 s (968 k-points, spin-polarised) on 4 vCPUs, summing to 3.4 min.", "r²SCAN relaxation (8 atoms, 384 k-points, 6 steps): 5 s on 16 vCPUs (AMD EPYC).", "r²SCAN single point with band energies (8 atoms, 968 k-points, bands at 234 k-points, spin-polarised): 22 s on 16 vCPUs (AMD EPYC).", "Together these used 21 vCPU-minutes."]}}